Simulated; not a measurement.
{"formula": "Ag2CdSiS4", "space_group": "Pmn2_1", "property": "Seebeck coefficient against doping and temperature", "of": {"carriers": "holes"}, "method": {"name": "Boltzmann equation at a constant relaxation time, on r²SCAN's bands with spin–orbit coupling", "program": "The DFT code and BoltzTraP2 26.3.1", "known_error": "In our only tests with gaps over 1 eV in r²SCAN, on three oxides and TiCoSb, whose gaps reach 2.2 eV, it fell short of all 14 measured coefficients, typically by a third."}, "notes": ["BoltzTraP2 interpolated the bands from 105 k-points that symmetry leaves distinct, and misses further points near the edges by about 1 meV.", "Each mass is that of one parabolic band with as many holes and the same conductivity or Seebeck coefficient.", "The values without an axis are for grains of all orientations side by side.", "While one sign of carrier conducts, the coefficient depends on how the relaxation time changes with energy, and not on its length. The second set of values has scattering in proportion to the density of states, which in doped crystals missed measurements by more, nearly always falling short, and sometimes had the wrong sign.", "Doping only moves the Fermi level in the static crystal's bands, which is crude at 10²¹ per cm³. Phonon drag and polarons are left out, and whether the crystal can be so doped or so heated isn't calculated.", "The remaining notes are on the crystal's structure and ground state.", "r²SCAN puts Cu's and Ag's filled d levels too high, so such a compound's gap is typically 0.6 to 1.1 eV too narrow, and can close."], "caution": "Some of these results are doubtful; see the notes after them.", "values": {"net_doping_per_cm3": [1e+18, 1e+19, 1e+20, 1e+21], "seebeck_coefficient_microvolt_per_K": {"300 K": [517, 322, 146, 55], "600 K": [628, 430, 242, 98], "900 K": [692, 495, 301, 130]}, "seebeck_coefficient_with_scattering_by_density_of_states_microvolt_per_K": {"300 K": [456, 262, 92, 7], "600 K": [549, 352, 163, 27], "900 K": [606, 411, 217, 54]}, "seebeck_coefficient_by_axis_microvolt_per_K": {"a": {"300 K": [518, 322, 147, 56], "600 K": [629, 431, 243, 99], "900 K": [692, 495, 301, 128]}, "b": {"300 K": [512, 317, 140, 50], "600 K": [618, 421, 232, 93], "900 K": [684, 486, 293, 126]}, "c": {"300 K": [522, 326, 153, 60], "600 K": [638, 440, 252, 100], "900 K": [704, 506, 312, 140]}}, "conductivity_over_relaxation_time_1e18_per_ohm_m_s": {"300 K": [0.027, 0.27, 2.5, 19], "600 K": [0.023, 0.23, 2.2, 17], "900 K": [0.019, 0.19, 1.8, 14]}, "conductivity_over_relaxation_time_by_axis_1e18_per_ohm_m_s": {"a": {"300 K": [0.051, 0.5, 4.8, 36], "600 K": [0.043, 0.43, 4.2, 32], "900 K": [0.036, 0.36, 3.5, 28]}, "b": {"300 K": [0.018, 0.18, 1.7, 11], "600 K": [0.015, 0.15, 1.4, 9.8], "900 K": [0.012, 0.11, 1.1, 8.4]}, "c": {"300 K": [0.011, 0.11, 1.1, 9.7], "600 K": [0.01, 0.1, 1.0, 8.4], "900 K": [0.0088, 0.088, 0.86, 7.3]}}, "undoped_seebeck_coefficient_microvolt_per_K": {"900 K": -613}, "undoped_seebeck_coefficient_with_scattering_by_density_of_states_microvolt_per_K": {"900 K": -851}, "undoped_seebeck_coefficient_by_axis_microvolt_per_K": {"a": {"900 K": -425}, "b": {"900 K": -706}, "c": {"900 K": -769}}, "undoped_conductivity_over_relaxation_time_1e18_per_ohm_m_s": {"900 K": 0.00046}, "undoped_conductivity_over_relaxation_time_by_axis_1e18_per_ohm_m_s": {"a": {"900 K": 0.00055}, "b": {"900 K": 0.0004}, "c": {"900 K": 0.00043}}, "undoped_carriers_of_each_sign_per_cm3": {"900 K": 3700000000000000.0}, "fermi_level_below_the_valence_band_top_eV": {"300 K": [-0.09, -0.03, 0.05, 0.22], "600 K": [-0.24, -0.12, 0.01, 0.2], "900 K": [-0.43, -0.25, -0.07, 0.16]}, "conductivity_mass_in_electron_masses": {"300 K": [1.1, 1.1, 1.1, 1.5], "600 K": [1.2, 1.2, 1.3, 1.7], "900 K": [1.5, 1.5, 1.6, 1.9]}, "seebeck_mass_in_electron_masses": {"300 K": [1.2, 1.2, 1.3, 1.9], "600 K": [1.4, 1.4, 1.5, 1.8], "900 K": [1.6, 1.6, 1.6, 1.7]}, "highest_power_factor_over_relaxation_time_1e10_W_per_m_K2_s": {"300 K": 6.2, "600 K": 18, "900 K": 26}, "doping_at_that_power_factor_per_cm3": {"300 K": 6e+20, "600 K": 5e+20, "900 K": 6e+20}, "seebeck_coefficient_at_that_power_factor_microvolt_per_K": {"300 K": 70, "600 K": 131, "900 K": 161}, "with_a_coefficient_of_at_least_100_microvolt_per_K": {"highest_power_factor_over_relaxation_time_1e10_W_per_m_K2_s": {"300 K": 5.6}, "doping_at_that_power_factor_per_cm3": {"300 K": 2e+20}, "seebeck_coefficient_at_that_power_factor_microvolt_per_K": {"300 K": 102}}, "gap_of_these_bands_eV": 1.51}, "structure": {"cell": {"a": 7.648, "b": 7.045, "c": 6.606}, "sites": [["Ag", "4b", 0.2397, 0.173, 0], ["Cd", "2a", 0, 0.3633, 0.4814], ["Si", "2a", 0, 0.6766, 0.9834], ["S", "2a", 0, 0.3945, 0.8679], ["S", "2a", 0, 0.6815, 0.3057], ["S", "4b", 0.2263, 0.8279, 0.88]], "relaxed_in": "r²SCAN", "starting_structure": "a calculated one from the Materials Cloud three-dimensional crystals database, as copied in the data set Massive Atomic Diversity"}, "ground_state": {"method": "r²SCAN", "program": "dft", "energy_above_hull_meV_per_atom": 0, "magnetic_order": "none"}, "notes_on_the_results": {"notes": ["The bands have a gap of 1.51 eV, against a gap of 1.52 eV without spin–orbit coupling.", "Within 0.3 eV of their top, the valence bands have maxima at Γ (one valley) and at Γ (one valley, 0.14 eV lower).", "The undoped values hang on the gap, and the coefficient above all on the assumption that electrons and holes have the same relaxation time. At 900 K they hold only for a perfect crystal, since a real one's defects can outnumber so few carriers. At 900 K the coefficient can be tens of μV/K off, since the sums count no state over 18 kT from the Fermi level. At 300 and 600 K the gap is too wide for the sums to give them.", "The highest power factor is sought among the dopings of 10¹⁷ to 10²¹ per cm³ that give the coefficient the carriers' own sign, and leave the Fermi level within 0.5 eV of the gap. At 300 K its coefficient is under 100 μV/K in size, so the carriers' own conduction of heat would leave a poor thermoelectric."]}, "run_times": {"this_property": ["r²SCAN+SOC single point with band energies, 3 runs (16 atoms, 36 k-points): from 93 s (bands at 36 k-points) to 2.3 min (bands at 59 k-points) on 16 vCPUs (AMD EPYC), summing to 5.8 min.", "BoltzTraP2, band interpolation and Boltzmann transport (16 atoms, 18 bands, 105 irreducible k-points): 4 s on 4 vCPUs (AMD EPYC).", "BoltzTraP2, band interpolation and search for valleys (16 atoms, 18 bands, 105 irreducible k-points): 2 s on 4 vCPUs (AMD EPYC).", "Together these used 93 vCPU-minutes."]}}